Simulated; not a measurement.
{"material": "amorphous Al₅₄Y₂₄Si₂₂ oxide", "family": "amorphous high-κ oxides", "design": {"base": "Al", "second": "Si", "second_percent": 22, "third": "Y", "third_percent": 24, "fourth": null, "fourth_percent": 0, "nitrogen": 0}, "nominal_atomic_percent": {"Al": 20.69, "O": 61.69, "Si": 8.43, "Y": 9.2}, "method": "One cell of this glass, which learned potentials quenched from the melt and DFT then relaxed. One cell's values scatter about the glass's. Springs kept the hot anions from pairing. So fast a quench leaves more disorder than a real glass has, and the composition may really crystallise or unmix. VASP then calculated the cells in r²SCAN+rVV10 at one k-point, without spin. A learned potential proposes how the ions follow a strain or a field, and directions in which it slides are pinned. That can leave one cell's modulus a fifth too high. The moduli are Voigt's averages, an upper bound. Neighbours are counted within 1.32 times the cation's usual distance to its three nearest anions, and their means are over the cations. The mean bond length averages each kind of bond's median. The formation energy is from the elements' crystals and molecules, with no correction. The electrons' responses are plain r²SCAN's. The spectrum is of independent electrons on a finer mesh, with the empty bands raised by HSE06's shift. Tauc's line is fitted where α is 30,000 to 200,000 per cm, and no gap is given where it ends well below the cells' lowest transitions. The index is at 633 nm, from ε∞ in a finite field, with that spectrum's dispersion.", "check_against_measurements": {"summary": "Against measurements on dense films and bulk glasses of oxides and oxynitrides, this method's mean error, and its root-mean-square error in a change, were: density 1% low and 5% (45 cases); Young's modulus 18% low and 21% (29 cases); index 1% high and 3% (34 cases); dielectric constant κ 3% low and 37% (76 cases); Tauc gap 13% low and 23% (31 cases, and 1 with no value). Over amorphous materials of all sorts, they were 1% high and 2% for 50 bond lengths, and 1% high and 13% for 53 coordination numbers. No formation energy or thermal conductivity was compared.", "properties": {"density": {"bar": "met", "least_change_taken_as_resolved": "12%"}, "Young's modulus": {"bar": "missed, with an error in a change of 21% (23% among films), against a bar of 11% and 64% for predicting no change", "least_change_taken_as_resolved": "26%"}, "refractive index": {"bar": "missed, with an error in a change of 4.1% among films, against a bar of 3.5% and 19% for predicting no change", "least_change_taken_as_resolved": "7%"}, "dielectric constant κ": {"bar": "missed, with an error in a change of 37% (45% among films), against a bar of 15% and 90% for predicting no change", "least_change_taken_as_resolved": "57%"}, "Tauc gap": {"bar": "missed, with an error in a change of 23%, against a bar of 9% and 39% for predicting no change", "least_change_taken_as_resolved": "26%"}, "mean bond length": {"bar": "missed, with an error in a change of 2.7% among films, against a bar of 2% and 22% for predicting no change", "least_change_taken_as_resolved": "4%"}, "mean coordination number": {"bar": "missed, with an error in a change of 13% (15% among films), against a bar of 10% and 69% for predicting no change", "least_change_taken_as_resolved": "17%"}}}, "atoms_in_the_cell": {"Al": 21, "O": 63, "Si": 9, "Y": 9}, "density_g_per_cm3": 3.369, "youngs_modulus_gpa": 97.594, "mean_coordination": 4.846, "mean_bond_length_angstrom": 1.924, "formation_energy_ev_per_atom": -3.289, "bulk_modulus_gpa": 77.825, "shear_modulus_gpa": 37.798, "failures": [], "structure_from_the_learned_potential": {"cubic_cell_side_angstrom": 10.917, "positions_angstrom": {"Al": [[7.13, 6.976, 7.84], [2.615, 1.848, 6.13], [2.857, 5.291, 0.962], [8.087, 8.815, 9.699], [9.741, 8.527, 7.476], [6.247, 1.506, 2.389], [5.108, 10.377, 3.788], [7.04, 9.74, 7.463], [2.145, 2.721, 8.894], [0.121, 4.597, 10.451], [2.141, 8.581, 7.589], [1.682, 7.077, 5.161], [5.292, 2.368, 9.812], [9.477, 0.944, 2.614], [7.969, 0.908, 10.791], [7.592, 1.062, 5.185], [10.307, 1.906, 9.252], [9.767, 7.324, 4.003], [0.348, 0.898, 0.474], [6.446, 6.135, 1.953], [3.415, 4.682, 5.722]], "O": [[1.249, 4.493, 0.962], [3.775, 9.049, 0.515], [7.877, 1.19, 1.694], [1.627, 9.979, 3.408], [5.382, 10.817, 2.028], [4.767, 0.552, 9.661], [2.798, 8.148, 6.03], [3.501, 4.043, 2.099], [9.14, 1.289, 4.293], [9.707, 0.836, 10.527], [6.793, 8.043, 6.384], [0.231, 3.832, 4.531], [7.449, 10.181, 10.715], [9.675, 4.076, 6.586], [9.24, 8.23, 5.781], [3.555, 2.784, 9.889], [6.487, 8.518, 8.867], [6.051, 3.245, 3.025], [5.535, 4.99, 1.009], [2.731, 1.33, 2.577], [3.061, 6.872, 1.72], [5.654, 10.719, 7.302], [1.425, 4.536, 9.148], [3.754, 0.144, 4.69], [7.105, 2.067, 9.835], [0.478, 8.931, 7.648], [1.437, 10.504, 0.61], [3.489, 5.701, 10.261], [1.436, 1.172, 4.94], [7.187, 5.251, 7.186], [1.398, 2.528, 7.28], [6.342, 0.812, 4.027], [4.097, 8.745, 3.237], [3.468, 4.833, 7.597], [5.722, 7.683, 1.376], [6.234, 9.121, 4.313], [6.144, 6.105, 3.685], [1.025, 1.803, 9.94], [0.551, 7.728, 4.057], [9.277, 5.702, 4.608], [2.483, 7.134, 8.581], [10.209, 6.075, 10.706], [3.013, 5.994, 4.676], [3.423, 1.14, 7.492], [8.498, 8.001, 0.309], [8.737, 7.354, 8.482], [8.306, 8.284, 3.644], [9.839, 3.53, 9.707], [5.422, 6.37, 8.306], [7.425, 2.589, 6.002], [5.174, 4.948, 5.924], [10.871, 1.822, 1.949], [5.708, 3.571, 8.427], [10.108, 7.163, 2.165], [3.481, 9.531, 8.398], [3.106, 3.148, 5.087], [9.499, 1.61, 7.777], [7.813, 10.333, 5.859], [0.659, 5.968, 6.104], [8.647, 9.779, 8.263], [9.679, 10.189, 2.131], [8.063, 5.739, 1.516], [5.241, 2.288, 0.913]], "Si": [[4.137, 8.083, 1.774], [10.466, 4.969, 5.504], [2.378, 0.344, 3.856], [4.339, 0.021, 8.174], [2.663, 5.555, 8.863], [5.462, 4.911, 7.57], [7.742, 8.805, 5.122], [9.234, 6.65, 0.907], [5.059, 3.694, 1.795]], "Y": [[10.505, 2.088, 5.95], [3.554, 0.362, 0.669], [7.193, 4.52, 4.861], [4.47, 7.877, 9.668], [0.595, 8.915, 2.019], [4.807, 7.426, 4.93], [1.556, 3.189, 2.92], [7.506, 9.432, 1.848], [8.069, 3.32, 8.091]]}}, "structure_relaxed_by_dft": {"cubic_cell_side_angstrom": 10.9, "positions_angstrom": {"Al": [[7.116, 6.959, 7.836], [2.603, 1.839, 6.123], [2.855, 5.277, 0.95], [8.077, 8.799, 9.694], [9.735, 8.497, 7.473], [6.231, 1.502, 2.381], [5.101, 10.354, 3.786], [7.038, 9.722, 7.456], [2.14, 2.714, 8.882], [0.12, 4.583, 10.419], [2.151, 8.573, 7.582], [1.684, 7.072, 5.158], [5.278, 2.372, 9.797], [9.451, 0.957, 2.611], [7.95, 0.911, 10.773], [7.572, 1.07, 5.185], [10.293, 1.89, 9.217], [9.752, 7.323, 4.01], [0.338, 0.894, 0.47], [6.441, 6.126, 1.937], [3.41, 4.668, 5.696]], "O": [[1.25, 4.479, 0.942], [3.757, 9.04, 0.516], [7.862, 1.197, 1.686], [1.663, 9.943, 3.393], [5.362, 10.798, 2.024], [4.761, 0.561, 9.651], [2.813, 8.133, 6.026], [3.501, 4.04, 2.095], [9.109, 1.321, 4.284], [9.686, 0.837, 10.504], [6.791, 8.03, 6.383], [0.229, 3.838, 4.53], [7.432, 10.165, 10.7], [9.655, 4.073, 6.591], [9.231, 8.218, 5.775], [3.545, 2.798, 9.881], [6.479, 8.501, 8.86], [6.047, 3.242, 3.021], [5.538, 4.978, 0.986], [2.72, 1.334, 2.571], [3.062, 6.853, 1.712], [5.657, 10.709, 7.296], [1.419, 4.525, 9.12], [3.756, 0.15, 4.691], [7.088, 2.067, 9.819], [0.485, 8.911, 7.651], [1.423, 10.479, 0.609], [3.486, 5.689, 10.236], [1.424, 1.157, 4.932], [7.171, 5.242, 7.183], [1.388, 2.52, 7.271], [6.344, 0.8, 4.011], [4.104, 8.724, 3.238], [3.464, 4.828, 7.568], [5.714, 7.671, 1.361], [6.222, 9.106, 4.325], [6.137, 6.099, 3.668], [1.023, 1.79, 9.922], [0.55, 7.731, 4.064], [9.252, 5.703, 4.616], [2.482, 7.125, 8.563], [10.207, 6.068, 10.686], [2.997, 5.981, 4.654], [3.416, 1.139, 7.483], [8.496, 7.993, 0.318], [8.726, 7.333, 8.477], [8.29, 8.273, 3.636], [9.825, 3.516, 9.678], [5.403, 6.366, 8.286], [7.384, 2.594, 5.998], [5.165, 4.946, 5.902], [10.848, 1.827, 1.944], [5.687, 3.563, 8.413], [10.097, 7.137, 2.175], [3.486, 9.516, 8.393], [3.097, 3.13, 5.072], [9.472, 1.589, 7.749], [7.809, 10.326, 5.852], [0.656, 5.975, 6.111], [8.643, 9.755, 8.253], [9.66, 10.18, 2.14], [8.053, 5.714, 1.494], [5.235, 2.282, 0.912]], "Si": [[4.131, 8.07, 1.771], [10.446, 4.969, 5.512], [2.38, 0.341, 3.852], [4.337, 0.024, 8.166], [2.656, 5.545, 8.837], [5.445, 4.902, 7.551], [7.732, 8.795, 5.117], [9.23, 6.635, 0.907], [5.057, 3.691, 1.787]], "Y": [[10.487, 2.087, 5.932], [3.534, 0.36, 0.667], [7.187, 4.512, 4.85], [4.462, 7.861, 9.665], [0.598, 8.894, 2.013], [4.803, 7.404, 4.928], [1.549, 3.194, 2.912], [7.489, 9.428, 1.852], [8.047, 3.31, 8.083]]}}, "run_times": ["melt and quench on the learned potential PET-MAD-S 1.6 (with VASP's single points, to correct its pressure), 6 runs (99 to 102 atoms): 6,634 to 8,161 s each on 4 vCPUs (AMD EPYC).", "r²SCAN+rVV10 relaxation in VASP, 6 runs (99 to 102 atoms): 194 to 888 s each on 16 vCPUs (AMD EPYC, Intel Xeon).", "r²SCAN response to a field in VASP, 4 runs (99 to 102 atoms): 1,050 to 1,844 s each on 16 vCPUs (AMD EPYC).", "r²SCAN+rVV10 force constants in VASP, 4 runs (99 to 102 atoms): 456 to 683 s each on 16 vCPUs (AMD EPYC, Intel Xeon).", "r²SCAN+rVV10 elastic constants in VASP, 6 runs (99 to 102 atoms): 777 to 1,169 s each on 16 vCPUs (AMD EPYC).", "HSE06 levels in VASP, 4 runs (99 to 102 atoms): 123 to 199 s each on 16 vCPUs (AMD EPYC, Intel Xeon).", "r²SCAN optical spectrum in VASP, 4 runs (99 to 102 atoms): 312 to 690 s each on 16 vCPUs (AMD EPYC).", "r²SCAN response to a field in VASP (again, by damped steps, as the Born charges had missed their sum rule) (102 atoms): 2,470 s on 16 vCPUs (AMD EPYC)."]}